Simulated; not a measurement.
{"formula": "Na2CaHf3O8", "space_group": "R3m", "property": "band gap", "method": {"name": "HSE06, without phonons or spin–orbit coupling, but for the values that name the coupling", "program": "dft", "known_error": "In our tests on crystals other than halides to which it gave 4 to 6 eV, HSE06 missed 14 measured band gaps by 0.4 eV on average, nearly always too narrow, and 28 edges of absorption by as much, either way."}, "notes": ["HSE06's band edges were sought on its k-mesh, at points where the ground state's bands lie at or near their edges, and where its own levels pointed to a narrower gap. So a place that symmetry doesn't fix is usually taken from those bands, and is only rough.", "The change that spin–orbit coupling makes to the gap is from HSE06 made self-consistent with it.", "Coordinates of k are in the reciprocal axes of the conventional cell."], "structure": {"cell": {"a": 6.45, "c": 16.318}, "sites": [["Na", "3a", 0, 0, 0], ["Na", "3a", 0, 0, 0.3793], ["Ca", "3a", 0, 0, 0.6192], ["Hf", "9b", 0.1684, 0.8316, 0.8324], ["O", "3a", 0, 0, 0.2343], ["O", "3a", 0, 0, 0.7641], ["O", "9b", 0.1492, 0.8508, 0.1019], ["O", "9b", 0.1834, 0.8166, 0.5665]], "relaxed_in": "r²SCAN", "starting_structure": "a calculated one from the Alexandria database"}, "values": {"band_gap_eV": 5.75, "gap_type": "indirect", "valence_top_at": "near k = (0.33, 0.29, 0.27)", "conduction_bottom_at": "Γ", "least_direct_gap_eV": 5.98, "least_direct_gap_at": "Γ", "band_gap_with_spin_orbit_eV": 5.76, "least_direct_gap_with_spin_orbit_eV": 5.95}, "ground_state": {"method": "r²SCAN", "program": "dft", "energy_above_hull_meV_per_atom": 92, "band_gap_eV": 4.67, "band_gap_with_spin_orbit_eV": 4.67, "magnetic_order": "none"}, "run_times": {"this_property": ["HSE06 single point with band energies, 2 runs (14 atoms): 12 s (25 k-points, bands at 1 k-point) and 44 s (3×3×3 k-mesh, bands at 4 k-points) on 16 vCPUs (Intel Xeon).", "HSE06+SOC single point with band energies (14 atoms, 25 k-points, bands at 1 k-point): 3.0 min on 16 vCPUs (Intel Xeon).", "Together these used 63 vCPU-minutes."]}}